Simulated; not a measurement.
{"formula": "GeS", "space_group": "R3m", "property": "orbital make-up of the electronic states", "method": {"name": "r²SCAN+rVV10, with Löwdin's projections of the states", "program": "our DFT code", "known_error": "In our tests on 61 crystals, our DFT code and VASP agreed within 0.05 eV on a centre and 1 point on a share nine times in ten, but another choice of orbitals often changes a share by 10 to 60% of itself, and typically moves a centre by 0.1 eV, or by 0.3 for an early metal's d and 0.7 for a metal's p."}, "notes": ["Our DFT code projects the states on free atoms' orbitals, made orthogonal by Löwdin's method, and our own script averages over energy, so counts and shares are approximate.", "A shell's centre is the mean energy of the middle 80% of its filled states, over all its element's atoms, and its marks are the means around their 10% and 90% points. Its count includes its share of the bonds, so a formally empty shell has one too.", "Energies are from the valence-band top, and states are counted down to −17 eV. A shell may have gaps between its marks, so its centre is a mean and needn't be a level. Weight in a distant band can pull a mark far out, and the centre too.", "The shares of the highest filled and the lowest empty state are means over any states that are degenerate with them. Those within 0.3 eV can differ, since a flatter band nearby can outweigh that state.", "The rest of the states lies in shells that aren't named, such as most elements' outer s, or in no orbital, as between the atoms."], "caution": "The crystal's structure or ground state is in some doubt; see the notes after the results.", "structure": {"cell": {"a": 3.743, "c": 10.16}, "sites": [["Ge", "3a", 0, 0, 0], ["S", "3a", 0, 0, 0.4586]], "relaxed_in": "r²SCAN+rVV10", "starting_structure": "a calculated one from the Alexandria database"}, "values": {"filled_shells": {"Ge 4s": {"electrons_per_atom": 1.9, "centre_eV": -7.15, "lower_mark_eV": -11.7, "upper_mark_eV": -1.3}, "Ge 4p": {"electrons_per_atom": 1.9, "centre_eV": null, "lower_mark_eV": null, "upper_mark_eV": -1.5}, "S 3p": {"electrons_per_atom": 4.4, "centre_eV": -4.15, "lower_mark_eV": -8.0, "upper_mark_eV": -1.5}}, "shares_within_0.3_eV_of_the_valence_band_top_percent": {"S 3p": 50, "Ge 4s": 30, "Ge 4p": 13, "the rest": 7}, "shares_within_0.3_eV_of_the_conduction_band_bottom_percent": {"Ge 4p": 65, "S 3p": 9, "Ge 4s": 3, "the rest": 23}, "shares_of_the_highest_filled_state_percent": {"S 3p": 41, "Ge 4s": 31, "Ge 4p": 16, "the rest": 12}, "shares_of_the_lowest_empty_state_percent": {"Ge 4p": 65, "S 3p": 9, "Ge 4s": 4, "the rest": 23}}, "ground_state": {"method": "r²SCAN+rVV10", "program": "our DFT code", "energy_above_hull_meV_per_atom": 97, "magnetic_order": "none"}, "notes_on_the_results": {"notes": ["Part of Ge 4p lies far down, among the s bands, which pull its lower mark down to −13.9 eV, and can pull its centre too, which comes out at −5.16 eV, so neither is given as a value.", "The remaining notes are on the crystal's structure and ground state.", "Another structure of this formula, a measured one (COD 2107064) in space group Pnma, lies 77 meV per atom below the crystal.", "In r²SCAN+rVV10, a gap as narrow as this crystal's is often half the real one, or less."]}, "run_times": {"this_property": ["Our DFT code, r²SCAN+rVV10 single point with density of states (2 atoms, 10×10×10 k-mesh, 18×18×18 k-mesh for the density of states): 20 s on 4 vCPUs (Intel Xeon)."]}}